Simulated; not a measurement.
{"formula": "Mg5Pt3", "space_group": "I4/mcm", "property": "Bader charges", "method": {"name": "r²SCAN, with Bader's analysis of the density", "program": "our DFT code", "known_error": "In our tests on over 100 crystals, our DFT code's and VASP's mean charges of an element differed by 0.01 e in the median, and by about 0.3 e at most, in perchlorates, where our DFT code's match a calculation with all the electrons."}, "notes": ["Sites are numbered by element in the order of the structure's list, and are given only where an element's atoms differ by 0.05 e or more.", "A Bader charge is not an oxidation state: in a salt it's usually smaller, and in an alloy it also counts how the atoms share the space.", "Our own script averages the atoms' charges, and gives any maximum of the density on a bond between two like atoms of a non-metal or metalloid to those atoms.", "Electrons between the atoms, as in an electride, count as an atom's unless the density has a maximum there.", "The values leave out spin–orbit coupling."], "structure": {"cell": {"a": 10.234, "c": 5.314}, "sites": [["Mg", "4b", 0, 0.5, 0.25], ["Mg", "16k", 0.0784, 0.2173, 0], ["Pt", "4a", 0, 0, 0.25], ["Pt", "8h", 0.1615, 0.6615, 0]], "relaxed_in": "r²SCAN", "starting_structure": "a guess, made by putting other elements into another crystal's structure, and relaxing or resizing it with learned potentials"}, "values": {"mean_charges_e": {"Mg": 1.57, "Pt": -2.62}, "charges_of_unlike_sites_e": {"Mg1": 1.53, "Mg2": 1.58, "Pt1": -2.07, "Pt2": -2.89}, "mean_basin_volumes_Å3": {"Mg": 6.0, "Pt": 36.3}}, "ground_state": {"method": "r²SCAN", "program": "our DFT code", "energy_above_hull_meV_per_atom": 47, "magnetic_order": "none"}, "notes_on_the_results": {"notes": ["The remaining notes are on the crystal's structure and ground state.", "Another structure of this formula, one from Alexandria in space group C2/m, lies 5 meV per atom below the crystal."]}, "run_times": {"this_property": ["Our DFT code, r²SCAN single point with Bader charges (16 atoms, 320 k-points): 76 s on 4 vCPUs (Intel Xeon)."]}}